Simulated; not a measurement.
{"formula": "BiRhTiO6", "space_group": "P312", "property": "plasma frequency and Fermi velocity", "method": {"name": "r²SCAN", "program": "The DFT code and BoltzTraP2 26.3.1", "known_error": "In our tests on 28 metals, its plasma frequencies missed the measured ones by 13% in the median and were mostly too high, most of all in the magnets Fe and FeSn, at 1.7 and 2.6 times the measured."}, "notes": ["BoltzTraP2 interpolated the bands from 252 irreducible k-points. The sums over the Fermi surface are at 300 K, without spin–orbit coupling. The plasma frequency is Drude's, unscreened. All electrons are taken to have one mean free path λ, which isn't calculated. Correlations that make electrons heavier are left out."], "caution": "Some of these results are doubtful; see the notes after them.", "structure": {"cell": {"a": 5.068, "c": 4.763}, "sites": [["Bi", "1a", 0, 0, 0], ["Rh", "1d", "1/3", "2/3", 0.5], ["Ti", "1f", "2/3", "1/3", 0.5], ["O", "6l", 0.3571, 0.0052, 0.73]], "relaxed_in": "r²SCAN", "starting_structure": "a calculated one from the Alexandria database"}, "values": {"plasma_frequency_eV": 1.22, "rms_fermi_velocity_1e5_m_per_s": 1.58, "resistivity_times_mean_free_path_1e-16_ohm_m2": 63.0, "lowest_plasma_frequency_eV": 1.12, "highest_plasma_frequency_eV": 1.4, "resistivity_times_mean_free_path_along_best_axis_1e-16_ohm_m2": 45.3, "resistivity_times_mean_free_path_along_worst_axis_1e-16_ohm_m2": 78.2}, "ground_state": {"method": "r²SCAN", "program": "dft", "energy_above_hull_meV_per_atom": 82, "magnetic_order": "none"}, "notes_on_the_results": {"notes": ["The plasma frequency is 1.12 eV in the ab plane and 1.40 along c, with a root mean square of 1.22. On their own k-mesh, these sums have 0.27 states per eV and atom at the Fermi level.", "The resistivity times λ is 78.2 × 10⁻¹⁶ Ω m² in the ab plane and 45.3 along c, with a harmonic mean of 63.0.", "In this method it has few carriers, whose number rests on a slight overlap of the bands, so these figures are only rough."]}, "run_times": {"this_property": ["r²SCAN single point with band energies (9 atoms, 8×8×8 k-mesh, bands at 100 k-points): 18 s on 4 vCPUs (AMD EPYC).", "r²SCAN single point with band energies, 2 runs (9 atoms, 8×8×8 k-mesh): 9 s (bands at 252 k-points) and 11 s (bands at 320 k-points) on 16 vCPUs (AMD EPYC).", "BoltzTraP2, band interpolation and Boltzmann transport, 2 runs (9 atoms, 3 bands): 4 s (100 irreducible k-points) and 4 s (252 irreducible k-points) on 4 vCPUs (AMD EPYC).", "Together these used 7.1 vCPU-minutes."]}}